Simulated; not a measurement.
{"property": "core-level binding energies and their shifts (XPS)", "surface": "Si(100)-(2×1), with one OH and one H on each dimer, and every OH on the same side of the row", "species": "H2O2 (hydrogen peroxide), adsorbed whole. No atom of it is within bonding distance of the surface. It donates 1 hydrogen bond and accepts 1 hydrogen bond.", "structure_from": "r²SCAN+rVV10 in our DFT code relaxed it, after a search with a learned potential. It's the lowest structure found in which the adsorbate stays whole, but the search also met a lower product of a reaction. In that functional it lies at -0.78 eV from the clean slab and the free adsorbate.", "series": ["Core levels after adsorption of oxidants on Si(100)-(2×1), with one OH and one H on each dimer, and every OH on the same side of the row, changing the oxidant", "Core levels after adsorption of H2O2 on Si(100), changing how the surface is ended"], "slab": "The slab was cut from the bulk crystal, with 7 atomic layers and an H-capped back. The lowest 2 layers and their H are held. The best arrangements from annealing with the learned potential PET-MAD-S were at most 0.01 eV lower in DFT. Here its cell has 56 Si, 26 H and 6 O in all, on 1.18 nm², which makes 0.85 of the added species per nm². The clean face is metastable, as a rearranged form of a slab of 84 atoms lies about 0.8 eV lower in r²SCAN+rVV10.", "definition": "A binding energy is the energy that takes one electron out of that atom's core shell, with the other electrons relaxed and the nuclei held, as in the main line of an X-ray photoelectron spectrum (XPS). It counts from the clean face's vacuum level, with the substrate's own lines held where they are on the clean face, as spectra are aligned in practice. A measured spectrum counts from the sample's Fermi level, and so lies several eV lower, so it's the distances between the lines here, the substrate's included, that compare with one. A shift is this line less the other, so that a positive one is a higher binding energy. Its initial-state part is the change in the depth of the shell's Kohn–Sham level without a hole, and its final-state part is the rest, which is negative where the hole is better screened. Satellites, multiplets and vibrations are left out.", "method": "Plane-wave PAW DFT in VASP 6.6.1, in r²SCAN, HSE06 and PBEsol, all on that one structure, with a cutoff of 450 eV, real-space projectors, Gaussian smearing of 0.05 eV, a shifted 2×2 mesh, and the Coulomb kernel cut off across the vacuum. The PAW files are Si_GW, H and O. Each energy is the difference of two self-consistent total energies, with and without the hole (ΔSCF). The hole is spherical and has no spin, and the rest of the core is frozen. The runs have no spin. The electron leaves the slab. Our own classical correction turns the thin slab, with a hole in every cell, into a thick solid with one hole. It treats the hole as a charge in a layered dielectric (after Komsa and Pasquarello, Phys. Rev. Lett. 110, 095505, 2013), whose permittivity is the slab's own answer to a field in r²SCAN. With a hole the bands' fillings are held, with few or no empty bands, so VASP's warnings of too few bands and of their order are expected. The energy is minimised until a step gains under 3 meV, or for at most 16 steps (twice, if those still gain over 30), in PBEsol from the ground state's orbitals, and then in each other functional from the last one's. That aims at the state which grows out of the ground state, though where the hole pulls an empty level down, electrons can drift into it. HSE06 took one point of that mesh, plus r²SCAN's change from there to the whole mesh. Charges are Bader's, from critic2, and count the hole's own. They're only a rough guide to a shift, since a hole makes its atom's basin swell, and the border between two atoms of one element moves easily. So a species' gain of Bader electrons overstates what the hole draws from the slab, most of all where its atom is bonded to the surface. A bond here is a distance within about 0.4 Å of the sum of two covalent radii.", "scale": "The calculation gives only differences, so each functional is made to match one measured line of each element, which no shift depends on: O 1s at 539.9 eV in H2O gas (as given by Ozaki et al., 2016); Si 2p3/2 at 107.1 eV in SiH4 gas (our estimate from the 107.3 eV that Ozaki et al., 2016 give for Si 2p, which we take for the doublet's centre).", "known_errors": "Our lab check was on bare and ended faces of Si, Ge, diamond and SiC, small organic molecules on Si and Ge, and bare III–V faces. r²SCAN missed 31 measured shifts between two lines of one element in one sample by 0.12 eV on average, or 25% of their mean size (HSE06 by 0.12 eV and PBEsol by 0.14 eV), and by 0.6 at most, and had the right sign in 24 of the 25 of 0.2 eV or more. It missed 6 distances between lines of unlike elements by 0.17 eV on average, or 0.06% (HSE06 by 0.16 eV and PBEsol by 0.24 eV), and by 0.3 at most. In a change of those from one species or surface to another it missed by 0.23 eV, or 25% of the changes' mean size. That met our own marks. On the molecules by which we chose the PAW files, r²SCAN's shifts differed on average from those of all-electron PySCF, whose whole core relaxes, by 0.03 eV for O (2%; 8 molecules; 0.05 eV in the final-state part alone) and 0.18 eV for Si (7%; 6 molecules; 0.11 eV in the final-state part alone). In tests on a few insulators and semiconductors, a line moved by 0.03 eV on average and 0.16 at most with the holes twice as far apart, at the same coverage (21 holes, in PBEsol); by 0.03 eV on average and 0.10 at most with a thicker slab (9 holes, in PBEsol); by 0.01 eV on average and 0.08 at most with a finer k-mesh (15 holes, in PBEsol); by 0.03 eV on average and 0.13 at most with a cutoff of 600 eV and exact projectors (9 holes, in r²SCAN). No shift of a surface species from a free molecule was checked against measurements, and such a one also has the error of the face's vacuum level. The lines are for this coverage, and include the field of the species in the other cells. In three PBEsol tests outside metals, a quarter of the coverage moved a line by 0.14 to 0.37 eV, or 14 to 27% of the species' change to the vacuum level. A line also depends on its structure: bonds 0.02 Å shorter moved one molecule's Hf 4f by 0.22 eV.", "substrate": {"about": "Its own lines are of a hole on one atom near the clean slab's middle, which is only 6 Å under its outermost atoms, moved by their initial-state shifts to the mean of that element's atoms there.", "binding_energy_eV": {"Si 2p3/2": {"r²SCAN": 103.57, "HSE06": 103.68, "PBEsol": 103.71}}, "standard_deviation_of_those_atoms'_levels_in_r²SCAN_eV": {"Si": 0.15}, "electronic_permittivity_in_the_slab's_middle_in_r²SCAN": 11.2, "change_of_the_vacuum_level_from_the_clean_face's_in_r²SCAN_eV": 0.12}, "lines": [{"line": "O 1s", "atom": "O1", "which_is": "O in H2O2 (which has no bond to the surface), bonded to H and O", "atoms_like_it_with_itself": 2, "bond_lengths_ang": {"H": [0.99], "O": [1.45]}, "hydrogen_bonds": ["accepted from O, 1.77 Å from the H", "donated to O, 1.69 Å from the H"], "height_over_the_clean_face's_outermost_heavy_atom_ang": 1.0, "doubt": "Its energy was slow to settle, probably as electrons drifted into a level that the hole pulls down. So every functional's value may include some or all of that transfer, and a measured line may be split, or lie higher. The hole draws much of an electron from the slab, although its species has no bond to the surface. That state may be weak in a spectrum, whose main line would then lie higher.", "binding_energy_eV": {"r²SCAN": 537.59, "HSE06": 537.95, "PBEsol": 537.48}, "shifts": [{"from": "free H2O2's O bonded to H and O", "eV": {"r²SCAN": -3.28, "HSE06": -2.94, "PBEsol": -3.49}, "initial-state_part_in_r²SCAN_eV": -0.02, "final-state_part_in_r²SCAN_eV": -3.26}], "in_r²SCAN": {"bader_charge_without_and_with_the_hole_e": [-0.69, -0.49], "species'_gain_of_bader_electrons_with_the_hole": 0.51, "range_of_the_like_atoms'_initial-state_shifts_from_this_one_eV": [0.0, 0.15], "correction_for_the_hole's_images_already_included_eV": 2.58}}], "agreement_of_the_functionals": {"shifts_whose_sign_they_agree_on": 1, "shifts_whose_sign_they_disagree_on": 0, "their_mean_span": "0.55 eV, or 17% of the shifts' mean size"}, "clean_face's_top_atoms'_binding_energies_in_r²SCAN_eV": ["O bonded to H and Si, 0.0 Å deep: 536.60"], "structure": {"about": "In Å, with z along the outward normal. The atoms with lines are numbered, and the rest of the species and the slab's nearest atoms follow.", "cell_ang": [[10.872, 0.0, 0.0], [0.0, 10.872, 0.0], [0.0, 0.0, 22.0]], "atoms": ["O1 0.00 0.00 0.00", "O -0.66 0.60 -1.15", "H -0.95 1.45 -0.79", "H 0.94 0.22 -0.21", "O 2.39 0.64 -0.98", "H -0.46 -1.64 -0.49", "H -0.76 3.48 -1.12", "H 2.95 1.37 -0.70", "H -3.53 0.73 -1.11", "O -0.72 -2.46 -0.96", "Si 2.68 0.09 -2.54", "Si -1.12 3.82 -2.54", "Si -2.03 2.00 -3.73", "Si 0.81 -0.85 -3.65", "Si -3.84 1.08 -2.53", "Si -0.14 -2.69 -2.48"]}, "run_times": ["the ground state of a slab in VASP, in PBEsol and then r²SCAN, with its answer to a field (88 atoms): 400 s on 16 vCPUs (AMD EPYC).", "the ground state of a slab in VASP, in PBEsol and then r²SCAN and then HSE06 (88 atoms): 529 s on 16 vCPUs (AMD EPYC).", "a core hole of a slab in VASP, in PBEsol and then r²SCAN (88 atoms): 324 s on 16 vCPUs (AMD EPYC).", "a core hole of a slab in VASP, in PBEsol and then r²SCAN and then HSE06 (88 atoms): 472 s on 16 vCPUs (AMD EPYC)."]}